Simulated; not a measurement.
{"formula": "MgB2C2", "space_group": "Cmce", "property": "point defect", "of": {"defect": "Be on B's site", "site": ["B", "8f", 0, 0.0883, 0.2242]}, "method": {"name": "r²SCAN supercell at one k-point, searched from several starting structures in PBEsol, corrected for its size, and set against HSE06's band edges", "program": "VASP 6.6.1, with our DFT code for the band edges and the permittivity, and pydefect 0.10.1 for the correction", "known_error": "Twenty-four acceptors' levels were 0.26 eV from measured ones on average, and mostly too deep, and localised holes were up to 0.8 eV too deep; formation energies were 0.5 eV off for Schottky and Frenkel pairs, nearly all in halides, and a like calculation of neutral oxygen vacancies was 0.8 eV off."}, "notes": ["Only the nearest neighbours are listed, so longer bonds may be left out.", "The remaining notes are on the crystal's structure and ground state.", "The gap in r²SCAN is typically 20 to 30% too narrow, by our tests."], "caution": "Some of these results are doubtful; see the notes after them.", "values": {"host_band_gap_eV": 1.89, "stable_charges": [0, -1], "further_charges_may_be_stable": true, "transition_levels": [{"charges": "0/-1", "above_valence_band_eV": 0.34, "below_conduction_band_eV": 1.55}], "formation_energy_with_fermi_level_at_valence_band_top_eV": {"0": 2.87, "-1": 3.2}, "formation_energy_with_fermi_level_in_mid_gap_eV": 2.26, "growth_for_these_energies": {"favours_the_defect": "most", "chemical_potentials_from_elements_at_0_K_eV": {"Be": -0.43, "B": -0.57}, "in_equilibrium_with": ["elemental C", "elemental Mg", "solid Be₂C from the Materials Project"]}, "unpaired_electrons": {"0": 1, "-1": 0}}, "structure": {"cell": {"a": 10.881, "b": 9.429, "c": 7.413}, "sites": [["Mg", "8d", 0.1523, 0, 0], ["Mg", "8f", 0, 0.221, 0.4893], ["B", "8e", 0.25, 0.0941, 0.25], ["B", "8f", 0, 0.0883, 0.2242], ["B", "16g", 0.1278, 0.1592, 0.7448], ["C", "8e", 0.25, 0.4267, 0.25], ["C", "8f", 0, 0.0795, 0.7696], ["C", "16g", 0.1245, 0.1746, 0.2238]], "relaxed_in": "r²SCAN", "starting_structure": "a calculated one from the Materials Project"}, "ground_state": {"method": "r²SCAN", "program": "our DFT code", "energy_above_hull_meV_per_atom": 0, "magnetic_order": "none"}, "notes_on_the_results": {"notes": ["Charges from +1 to −1 were calculated, in a supercell of 120 atoms whose images lie 10.3 Å apart. There, at one mean-value k-point, away from Γ, VASP relaxed eight defect structures with PBEsol, and then, with r²SCAN, the best at each charge that the defect held. A relaxation stops, often at its first step in the second functional, once it is predicted to gain under 4 meV more in the first or 8 meV in the second, and that gain is counted. One that runs out of steps may have up to 50 meV left. The size correction (after Kumagai and Oba) uses a static permittivity of 9.4 to 14.5 by axis. Of three sites it is on the one that is lowest at a charge of −1, by 0.11 and 0.12 eV in PBEsol. Its other charges were started only there, and on another site its levels may differ.", "Aligned by the mean electrostatic potential, HSE06's valence-band top lies 0.53 eV below r²SCAN's, and its conduction-band bottom 0.06 eV above r²SCAN's, whose gap is 1.31 eV with the supercell's settings. Unless it is said below, a deep level stays put while those edges move, so its depth changes by that edge's shift.", "At the level (0/−1) the hole is localised on and around one C (one with 2 B, 1 Be and 3 Mg neighbours), though it is at the point of spreading. Its energy is taken from the orbital that it empties, in the distorted cell with that orbital filled, since r²SCAN would spread it out, and moves with the valence-band top from r²SCAN to HSE06. In our tests holes that spread this far over their neighbours came out 0.2 to 0.3 eV too deep in a cell of the usual size. So this acceptor may really be shallow. It isn't known whether the defect can turn positive, since no starting structure put a second hole into the first one's distortion.", "At a charge of −1, it has 3 C at 1.69 Å, where B had 3 C at 1.58 Å. At a charge of 0 the defect has the localised hole. 18% of its orbital is on one C, with 11% on one Be and 13% in all on two more C nearby. The first C's 2 bonds to B, of 1.55 Å, hardly change, its bond to Be, of 1.69 Å, lengthens by 0.07 Å, and its 3 bonds to Mg, of 2.32 to 2.48 Å, lengthen by between 0.01 and 0.08 Å.", "The following capture's numbers are only for information, and aren't settled, since the carrier is loosely trapped, and in GaN such a one's emission came out 0.8 eV too low. At a charge of 0 the defect can capture an electron from the conduction-band bottom, which frees 1.56 eV. The atoms then move, by 0.8 amu^½ Å in mass-weighted distance, and give 0.31 eV to phonons, so the emission peaks at 1.24 eV. Of that relaxation, 0.07 eV is the correction for the cell's size, mostly for the ions' polarisation beyond it. The motion and its forces are only those within the cell. By the forces that set off that motion, the phonons' mean energy is 103 meV, and so the Huang–Rhys factor is 3.0. That makes the band 0.42 eV wide at half its height in the cold, and 0.43 eV at 300 K. The two states' parabolas cross 1.2 eV up, which is the classical barrier to capture without light. Any error in HSE06's gap passes into these energies."]}, "run_times": {"this_property": ["Our DFT code, r²SCAN single point (40 atoms, 32 k-points): 12 s on 4 vCPUs (AMD EPYC).", "Our DFT code, HSE06 single point with band energies (40 atoms, 48 k-points, bands at 3 k-points): 4.1 min on 16 vCPUs (AMD EPYC).", "Our DFT code, r²SCAN single point with band energies (40 atoms, 48 k-points, bands at 4 k-points): 7 s on 16 vCPUs (AMD EPYC).", "Our DFT code, r²SCAN DFPT Γ-point phonons, permittivity and Born charges with their ground state (40 atoms, 72 k-points, further k-points of its own for the field's response): 3.1 min on 16 vCPUs (AMD EPYC).", "pydefect, finite-size charge corrections, 14 runs: 2 to 7 s each on 4 vCPUs (AMD EPYC), summing to 48 s.", "Its runs, timed or not, include those on the perfect crystal, and any on an element, but not those behind its hull of competing phases."]}}